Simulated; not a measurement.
{"formula": "V12MnAl3", "space_group": "Pmmm", "property": "relaxed structure and formation energy", "method": {"name": "r²SCAN", "program": "dft", "known_error": "On magnetic metals in our tests, it missed measured formation enthalpies by 0.08 eV per atom and volumes by 2% on average. Its competing phases and elements may have used any of our builds. Put on one zero, their energies agreed within 0.13 meV per atom in nine of ten, but about one magnetic run in fifty ended in another state."}, "notes": ["A learned potential took the relaxation's first steps, and DFT finished it. No distortion of lower symmetry was looked for, except any that an order of spins or orbitals brings, so the crystal may be unstable against one.", "The hull is built from a list of measured and predicted phases of these elements, in the same method. Most of those were relaxed by a learned potential and then loosely by DFT, which in a few left the potential's cell as it was.", "In our tests the cohesive energies of 22 transition metals missed by 0.4 eV per atom on average, and a compound carries its elements' errors in proportion.", "The states at the Fermi level are averaged over about 0.1 eV.", "A label such as V1 counts that element's sites, in the structure's order.", "The formation energy is relative to bcc V, antiferromagnetic δ-Mn (lower in r²SCAN than its usual form) and fcc Al.", "Our list of phases has no other structure of this formula, so none was compared.", "r²SCAN can give a metal moments that are too large, or that the real one lacks, and can choose the wrong order."], "structure": {"cell": {"a": 4.755, "b": 4.778, "c": 9.505}, "sites": [["V", "2i", 0.2557, 0, 0], ["V", "2j", 0.2526, 0, 0.5], ["V", "2r", 0, 0.5, 0.1204], ["V", "2r", 0, 0.5, 0.3738], ["V", "4v", 0.5, 0.256, 0.2447], ["Mn", "1f", 0.5, 0.5, 0], ["Al", "1h", 0.5, 0.5, 0.5], ["Al", "2q", 0, 0, 0.2502]], "relaxed_in": "r²SCAN", "before_relaxation": {"source": "a calculated one from the Alexandria database", "space_group": "Pmmm", "cell": {"a": 4.761, "b": 4.771, "c": 9.552}, "sites": [["V", "2i", 0.2566, 0, 0], ["V", "2j", 0.2427, 0, 0.5], ["V", "2r", 0, 0.5, 0.1177], ["V", "2r", 0, 0.5, 0.3704], ["V", "4v", 0.5, 0.2574, 0.2402], ["Mn", "1f", 0.5, 0.5, 0], ["Al", "1h", 0.5, 0.5, 0.5], ["Al", "2q", 0, 0, 0.2493]]}}, "values": {"formation_energy_eV_per_atom": -0.159, "energy_above_hull_meV_per_atom": 77, "cohesive_energy_eV_per_atom": 4.54, "band_gap_eV": 0.0, "states_at_fermi_level_per_eV_per_atom": 0.82, "unenhanced_sommerfeld_coefficient_mJ_per_K2_per_mol_of_atoms": 1.93, "density_g_per_cm3": 5.75, "volume_Å3_per_atom": 13.5, "magnetic_order": "ferrimagnetic", "kind_of_order_is_decided_in_this_method": true, "net_moment_μB_per_formula_unit": 3.69, "dimensions_of_bonding": 3, "is_polar": false, "nearest_neighbours_Å": {"V–V": 2.29, "V–Mn": 2.6, "V–Al": 2.66}, "neighbours": {"V1 and V3": "10 V (2 at 2.29 to 2.43 and 8 at 2.87 to 2.91 Å), 2 Mn at 2.64 to 2.66 Å and 2 Al at 2.67 to 2.69 Å", "V2 and V4": "10 V (2 at 2.35 to 2.41 and 8 at 2.92 to 2.96 Å) and 4 Al at 2.66 Å", "V5": "10 V (2 at 2.33 to 2.45 and 8 at 2.87 to 2.96 Å), 1 Mn at 2.60 Å and 3 Al (2 at 2.67 and 1 at 2.69 Å)", "Mn": "12 V (4 at 2.60, 4 at 2.64 and 4 at 2.66 Å) [icosahedron]", "Al1 and Al2": "12 V at 2.66 to 2.69 Å [icosahedron]"}, "lowest_mixture_of_other_formulas": [{"formula": "V3Al", "space_group": "Fm-3m", "share_of_atoms": 0.75, "formation_energy_eV_per_atom": -0.278, "structure_is_from": "our own calculations"}, {"formula": "VMn", "space_group": "Pm-3m", "share_of_atoms": 0.125, "formation_energy_eV_per_atom": -0.224, "structure_is_from": "the Materials Project"}, {"formula": "V", "share_of_atoms": 0.125}], "energy_above_that_mixture_meV_per_atom": 77}, "notes_on_the_results": {"notes": ["The relaxed crystal is itself among the listed phases, one from Alexandria."]}, "run_times": {"relaxation_and_ground_state": ["The learned potential PET-OMat, first guess at the structure, which DFT may not use (16 atoms): 11 s on 4 vCPUs (AMD EPYC).", "r²SCAN single point (16 atoms, 48 k-points, spin-polarised): 70 s on 4 vCPUs (AMD EPYC).", "r²SCAN single point (16 atoms, 180 k-points, spin-polarised, light settings): 3.7 min on 16 vCPUs (AMD EPYC).", "r²SCAN relaxation, 3 runs (spin-polarised): from 42 s (16 atoms, 180 k-points, 7 steps) to 89 s (32 atoms, 98 k-points, 8 steps) on 16 vCPUs (AMD EPYC), summing to 3.1 min.", "r²SCAN single point (16 atoms, 196 k-points, light settings): 17 s on 4 vCPUs (AMD EPYC).", "r²SCAN single point, 73 runs (spin-polarised): from 12 s (16 atoms, 196 k-points, light settings) to 63 s (32 atoms, 224 k-points) on 16 vCPUs (AMD EPYC), summing to 31 min.", "r²SCAN single point with band energies (16 atoms, 448 k-points, bands at 195 k-points, spin-polarised): 42 s on 16 vCPUs (AMD EPYC).", "Together these used 10 vCPU-hours."]}}